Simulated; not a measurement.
{"formula": "La2AsBr2", "space_group": "P-3m1", "property": "Bader charges", "method": {"name": "r²SCAN+rVV10, with Bader's analysis of the density", "program": "our DFT code", "known_error": "In our tests on over 100 crystals, our DFT code's and VASP's mean charges of an element differed by 0.01 e in the median, and by about 0.3 e at most, in perchlorates, where our DFT code's match a calculation with all the electrons."}, "notes": ["A Bader charge is not an oxidation state: in a salt it's usually smaller, and in an alloy it also counts how the atoms share the space.", "Our own script averages the atoms' charges, and gives any maximum of the density on a bond between two like atoms of a non-metal or metalloid to those atoms.", "Electrons between the atoms, as in an electride, count as an atom's unless the density has a maximum there."], "structure": {"cell": {"a": 4.317, "c": 10.024}, "sites": [["La", "2d", "1/3", "2/3", 0.1683], ["As", "1a", 0, 0, 0], ["Br", "2d", "1/3", "2/3", 0.6496]], "relaxed_in": "r²SCAN+rVV10", "starting_structure": "a calculated one, made by putting other elements into a structure from the Materials Project or the Crystallography Open Database and relaxing it with the learned potential PET-OMat"}, "values": {"mean_charges_e": {"La": 1.67, "As": -1.84, "Br": -0.75}, "mean_basin_volumes_Å3": {"La": 23.4, "As": 34.7, "Br": 39.5}}, "ground_state": {"method": "r²SCAN+rVV10", "program": "our DFT code", "energy_above_hull_meV_per_atom": 0, "magnetic_order": "none"}, "run_times": {"this_property": ["Our DFT code, r²SCAN+rVV10 single point with Bader charges (5 atoms, 576 k-points): 23 s on 4 vCPUs (Intel Xeon)."]}}